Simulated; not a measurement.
{"formula": "Sc4Ir3In", "space_group": "P4/mmm", "property": "orbital make-up of the electronic states", "method": {"name": "r²SCAN, with Löwdin's projections of the states", "program": "our DFT code", "known_error": "In our tests on 61 crystals, our DFT code and VASP agreed within 0.05 eV on a centre and 1 point on a share nine times in ten, but another choice of orbitals often changes a share by 10 to 60% of itself, and typically moves a centre by 0.1 eV, or by 0.3 for an early metal's d and 0.7 for a metal's p."}, "notes": ["Our DFT code projects the states on free atoms' orbitals, made orthogonal by Löwdin's method, and our own script averages over energy, so counts and shares are approximate.", "A shell's centre is the mean energy of the middle 80% of its filled states, over all its element's atoms, and its marks are the means around their 10% and 90% points. Its count includes its share of the bonds, so a formally empty shell has one too.", "Energies are from the Fermi level, and states are counted down to −12 eV, or −17 for Sc 3d, In 5s and In 5p. A shell may have gaps between its marks, so its centre is a mean and needn't be a level. Weight in a distant band can pull a mark far out, and the centre too.", "Densities of states are of both spins, and are converged to about 5%, except beside narrow peaks and in dips. Those at the Fermi level are averaged over about 0.1 eV, so beside a steep edge they take in its tail.", "The rest of the states lies in shells that aren't named, such as most elements' outer s, or in no orbital, as between the atoms. Most metals' empty p shells aren't projected on, so their neighbours' counts and shares take in part of that weight.", "The d shell of Sc is wide enough to take in part of the neighbours' states, so its weight in the filled states and at the Fermi level can be too high.", "These states are calculated without spin–orbit coupling, which would split In 5p and Ir 5d."], "caution": "The crystal's structure or ground state is in some doubt; see the notes after the results.", "structure": {"cell": {"a": 4.579, "c": 6.793}, "sites": [["Sc", "4i", 0, 0.5, 0.2362], ["Ir", "1a", 0, 0, 0], ["Ir", "1b", 0, 0, 0.5], ["Ir", "1c", 0.5, 0.5, 0], ["In", "1d", 0.5, 0.5, 0.5]], "relaxed_in": "r²SCAN", "starting_structure": "a calculated one from the Alexandria database"}, "values": {"filled_shells": {"Sc 3d": {"electrons_per_atom": 1.9, "centre_eV": -2.77, "lower_mark_eV": -4.9, "upper_mark_eV": -0.6}, "Ir 5d": {"electrons_per_atom": 8.1, "centre_eV": -3.05, "lower_mark_eV": -4.3, "upper_mark_eV": -1.8}, "In 5s": {"electrons_per_atom": 1.2, "centre_eV": -6.52, "lower_mark_eV": -8.0, "upper_mark_eV": -2.5}, "In 5p": {"electrons_per_atom": 2.6, "centre_eV": -2.84, "lower_mark_eV": -5.3, "upper_mark_eV": -0.7}}, "states_at_the_fermi_level_per_eV_per_atom": 0.45, "mean_states_per_eV_per_atom_in_ranges_from_the_fermi_level": {"−1.5 to 0 eV": 0.4, "−0.3 to 0 eV": 0.37, "0 to 0.3 eV": 0.57, "0 to 1.5 eV": 0.82}, "shares_at_the_fermi_level_percent": {"Ir 5d": 39, "Sc 3d": 38, "In 5p": 7, "In 5s": 2, "the rest": 14}, "states_at_the_fermi_level_per_eV_per_atom_of_its_element": {"Sc 3d": 0.34, "Ir 5d": 0.47, "In 5s": 0.059, "In 5p": 0.24}}, "ground_state": {"method": "r²SCAN", "program": "our DFT code", "energy_above_hull_meV_per_atom": 78, "magnetic_order": "ferromagnetic", "kind_of_order_is_decided_in_this_method": false}, "notes_on_the_results": {"notes": ["Within 1.5 eV of the Fermi level the density of states, per eV and atom and averaged over about 0.1 eV, is highest (1.28) at +1.30 eV. Within 1.5 eV of the Fermi level it is lowest (0.31) at −0.35 eV.", "The remaining notes are on the crystal's structure and ground state.", "The magnetic order is undecided, since the lowest states are too close to rank with confidence. DFT often gives a metal weak moments that the real one lacks, so this one's may not be real."]}, "run_times": {"this_property": ["Our DFT code, r²SCAN single point with density of states, 3 runs (8 atoms, 1,960-point k-mesh for the density of states, spin-polarised): from 34 s (384 k-points) to 81 s (1,152 k-points) on 16 vCPUs (AMD EPYC), summing to 2.9 min."]}}